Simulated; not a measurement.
{"material": "amorphous Zr₇₅Si₂₀P₅", "family": "amorphous metals", "design": {"base": "Zr", "second": "P", "second_percent": 5, "third": "Si", "third_percent": 20, "fourth": null, "fourth_percent": 0}, "nominal_atomic_percent": {"P": 5.0, "Si": 20.0, "Zr": 75.0}, "method": "One cell of this glass, which learned potentials quenched from the melt and DFT then relaxed. One cell's values scatter about the glass's. So fast a quench leaves more disorder than a real glass has, and the composition may really crystallise or unmix. VASP then calculated the cells in r²SCAN at one k-point, without spin. A cell counts as relaxed if no force is over 0.15 eV/Å. For the moduli, our DFT code relaxed the atoms of this cell further, to a tolerance of 0.01 eV/Å, in r²SCAN at one k-point, at VASP's volume and with spin treated as in VASP. No atom moved by more than 0.02 Å. Our DFT code then relaxed the atoms again under each of six strains, at ±1%. A cell gives no moduli if an atom then moves by over 0.15 Å. One k-point is coarse for a metal, so a finer mesh could move the moduli either way. The moduli are Voigt's averages, an upper bound. Neighbours are counted within the mean of their solid-angle shells (but within 0.4 Å of the sum of their covalent radii for a pair of B or P with B, Si, P or Ge), and their means are over the atoms. The mean bond length averages each kind of bond's median. The formation energy is from the elements' crystals and molecules, whose runs had their own cutoff and k-meshes, with no correction.", "check_against_measurements": {"summary": "Against measurements on amorphous metals, this method's mean error, and its root-mean-square error in a change, were: density 3% high and 9% (31 cases); Young's modulus 9% low and 17% (58 cases, and 2 with no value). Over amorphous materials of all sorts, they were 1% high and 2% for 50 bond lengths, and 1% high and 13% for 53 coordination numbers. No formation energy or thermal conductivity was compared. Magnetisations were compared almost only for alloys rich in Fe, Co and Ni. The spins start parallel, so a dilute alloy can keep a moment here and really be no ferromagnet, as Co₄₅Y₅₅ did, with 0.12 T. Moduli for which DFT relaxed the atoms under strain, as here, weren't compared with measurements. In those that were, a learned potential proposed how the atoms shift, which relaxes them less fully, and so gives stiffer values. So this record's method is probably further below measured moduli, on average, than that comparison shows.", "properties": {"density": {"bar": "missed, with an error in a change of 9%, against a bar of 5.5% and 80% for predicting no change", "least_change_taken_as_resolved": "10%"}, "Young's modulus": {"bar": "unchecked", "least_change_taken_as_resolved": "22%"}}}, "atoms_in_the_cell": {"P": 4, "Si": 20, "Zr": 74}, "density_g_per_cm3": 6.048, "youngs_modulus_gpa": 107.806, "mean_coordination": 12.122, "mean_bond_length_angstrom": 3.104, "formation_energy_ev_per_atom": -0.46, "bulk_modulus_gpa": 109.862, "shear_modulus_gpa": 40.333, "failures": [], "structure_from_the_learned_potential": {"cubic_cell_side_angstrom": 12.69, "positions_angstrom": {"P": [[10.816, 7.116, 8.934], [4.627, 9.346, 2.939], [7.832, 3.185, 12.207], [7.482, 10.576, 0.655]], "Si": [[1.169, 0.134, 1.82], [2.623, 8.488, 9.449], [5.206, 5.752, 1.002], [4.13, 3.122, 5.573], [5.493, 8.108, 7.317], [11.082, 0.789, 11.768], [7.79, 7.187, 11.574], [8.676, 7.116, 3.33], [11.824, 4.259, 10.622], [11.293, 2.33, 6.643], [10.334, 3.338, 2.755], [10.955, 11.764, 4.284], [0.862, 5.581, 2.427], [6.615, 4.536, 8.516], [4.455, 1.084, 10.428], [1.495, 12.211, 6.695], [7.801, 12.231, 9.792], [10.504, 11.179, 12.669], [1.53, 9.104, 3.141], [1.362, 9.163, 11.383]], "Zr": [[1.964, 0.693, 9.206], [5.573, 5.476, 6.148], [4.264, 2.967, 8.28], [10.475, 11.706, 9.801], [10.447, 3.299, 0.004], [7.258, 10.107, 8.175], [0.38, 0.7, 4.396], [8.905, 11.791, 2.497], [8.425, 0.432, 12.265], [8.278, 4.575, 4.266], [0.787, 5.079, 12.544], [5.612, 12.581, 8.174], [1.464, 3.746, 9.325], [0.533, 7.826, 7.496], [11.121, 0.754, 1.748], [11.333, 9.107, 10.895], [3.273, 7.068, 11.857], [6.035, 5.19, 11.146], [2.859, 10.079, 0.873], [7.95, 5.423, 1.121], [3.267, 11.002, 10.5], [3.137, 3.973, 1.244], [8.93, 0.932, 7.75], [11.874, 4.778, 7.889], [10.36, 6.621, 5.981], [9.054, 4.082, 7.073], [11.956, 4.233, 4.807], [6.934, 2.144, 9.896], [7.792, 8.078, 5.789], [2.694, 4.811, 4.173], [5.431, 8.613, 10.158], [10.483, 6.436, 11.765], [10.255, 9.386, 7.651], [0.419, 7.107, 4.524], [7.875, 7.048, 8.721], [8.355, 9.767, 10.994], [5.476, 11.816, 1.898], [8.028, 2.157, 2.099], [5.838, 8.444, 0.553], [9.08, 4.461, 10.099], [6.462, 0.477, 4.276], [0.62, 6.726, 10.135], [0.386, 2.936, 2.257], [2.858, 11.353, 3.852], [10.404, 9.053, 4.13], [3.478, 3.622, 11.13], [5.512, 10.323, 5.408], [6.694, 2.465, 6.439], [3.124, 7.132, 2.174], [0.273, 7.92, 0.851], [12.231, 10.605, 2.176], [3.363, 8.001, 5.254], [11.486, 12.344, 6.941], [5.847, 11.646, 11.524], [5.587, 3.837, 3.265], [0.376, 10.095, 5.476], [1.421, 2.444, 6.559], [9.582, 1.496, 4.707], [0.476, 11.666, 11.941], [0.709, 2.138, 12.093], [5.587, 2.118, 0.337], [7.363, 9.562, 3.154], [10.899, 5.976, 2.309], [3.416, 10.216, 7.494], [3.883, 0.466, 6.039], [2.159, 5.357, 6.837], [0.608, 10.476, 8.908], [11.515, 1.901, 9.351], [8.557, 11.27, 5.682], [3.212, 0.492, 0.088], [3.345, 1.657, 3.161], [5.921, 6.924, 3.44], [4.078, 6.219, 8.861], [9.422, 8.6, 1.019]]}}, "structure_relaxed_by_dft": {"cubic_cell_side_angstrom": 12.686, "positions_angstrom": {"P": [[10.723, 7.05, 8.912], [4.639, 9.377, 2.917], [7.858, 3.132, 12.207], [7.452, 10.562, 0.663]], "Si": [[1.166, 0.12, 1.84], [2.591, 8.516, 9.432], [5.191, 5.681, 0.999], [4.088, 3.17, 5.649], [5.509, 8.117, 7.305], [11.058, 0.77, 11.742], [7.763, 7.127, 11.551], [8.629, 7.095, 3.28], [11.801, 4.222, 10.598], [11.246, 2.401, 6.659], [10.336, 3.281, 2.747], [11.015, 11.724, 4.269], [0.843, 5.569, 2.438], [6.585, 4.554, 8.53], [4.498, 1.133, 10.451], [1.531, 12.205, 6.689], [7.765, 12.218, 9.802], [10.491, 11.119, 12.64], [1.526, 9.12, 3.139], [1.369, 9.178, 11.402]], "Zr": [[2.045, 0.681, 9.19], [5.635, 5.463, 6.135], [4.277, 2.952, 8.319], [10.418, 11.706, 9.77], [10.437, 3.273, 12.683], [7.257, 10.09, 8.174], [0.395, 0.735, 4.398], [8.911, 11.774, 2.524], [8.425, 0.375, 12.293], [8.296, 4.564, 4.244], [0.746, 5.101, 12.522], [5.589, 12.621, 8.176], [1.484, 3.751, 9.313], [0.531, 7.784, 7.512], [11.093, 0.731, 1.718], [11.326, 9.102, 10.823], [3.256, 7.057, 11.835], [5.969, 5.184, 11.125], [2.852, 10.135, 0.901], [7.913, 5.365, 1.099], [3.271, 11.028, 10.524], [3.063, 3.952, 1.307], [8.943, 0.914, 7.711], [11.86, 4.776, 7.887], [10.353, 6.664, 5.909], [8.996, 4.144, 7.105], [11.921, 4.302, 4.81], [6.985, 2.163, 9.875], [7.778, 8.066, 5.736], [2.712, 4.899, 4.21], [5.397, 8.596, 10.145], [10.509, 6.436, 11.751], [10.366, 9.355, 7.626], [0.453, 7.101, 4.521], [7.873, 7.097, 8.705], [8.343, 9.744, 11.012], [5.528, 11.915, 1.919], [7.99, 2.087, 2.142], [5.813, 8.429, 0.532], [9.027, 4.574, 10.124], [6.612, 0.366, 4.41], [0.592, 6.728, 10.14], [0.392, 2.904, 2.31], [2.864, 11.358, 3.879], [10.428, 8.983, 3.976], [3.401, 3.657, 11.178], [5.56, 10.296, 5.384], [6.72, 2.459, 6.428], [3.106, 7.113, 2.165], [0.265, 7.916, 0.865], [12.236, 10.599, 2.139], [3.334, 8.047, 5.227], [11.54, 12.413, 6.928], [5.802, 11.64, 11.53], [5.559, 3.838, 3.322], [0.402, 10.058, 5.504], [1.385, 2.455, 6.575], [9.634, 1.454, 4.704], [0.495, 11.692, 11.977], [0.685, 2.157, 12.089], [5.553, 2.203, 0.364], [7.377, 9.588, 3.149], [10.855, 5.929, 2.271], [3.432, 10.245, 7.492], [3.919, 0.483, 6.032], [2.171, 5.337, 6.845], [0.582, 10.479, 8.885], [11.63, 1.842, 9.319], [8.699, 11.176, 5.704], [3.199, 0.612, 0.104], [3.369, 1.665, 3.215], [5.9, 6.938, 3.398], [4.025, 6.229, 8.823], [9.365, 8.523, 0.976]]}}, "run_times": ["tight r²SCAN relaxation in our DFT code, 6 runs (98 to 102 atoms): 20 to 58 s each on 16 vCPUs (AMD EPYC).", "r²SCAN relaxations in our DFT code at a strain of each sign, 21 runs (98 to 102 atoms): 39 to 98 s each on 16 vCPUs (AMD EPYC, Intel Xeon)."]}